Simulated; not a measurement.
{"material": "amorphous SiO₂/largely crystalline HfO₂ with an oxide layer of 75% Sr and 25% Ba", "family": "dipole layers between amorphous silica and largely crystalline hafnia", "design": {"dopant": "Ba", "codopant": "Sr", "share": 75}, "added_cations_1e14_per_cm2": {"Ba": 1.81, "Sr": 5.44}, "method": "Learned potentials made this structure. NEP89 quenched the two films, and PET-MAD relaxed them, and then, with every mass set to 25 u, melted the middle of the stack at 5000 K, held it at 3200 K for 4.5 ps, cooled it to 1400 K in 9 ps and then to 100 K, and relaxed it. r²SCAN at 500 eV (PAW, Γ point, dipole correction) then relaxed it for up to 12 steps, towards 0.12 eV/Å. Atoms tagged 0 stayed where the potentials put them, and those tagged 2 moved as one body. The undoped stacks' and crystalline oxides' values were calculated beforehand in the DFT code, with the same PAW files. A threshold shift is the vacuum step of a blank, which is the same stack with a layer of HfO₂, less this stack's.", "check_against_measurements": "This method missed its check: for six elements, differences between mean shifts were 0.32 V off, where 0.25 was allowed and predicting no change gives 0.44. That supports a large change's direction, and not its size. The other quantities are unchecked. No measured shift was compared for Ba. Measured with Sr alone, in other stacks: the most negative of five caps of unknown dose (Kirsch et al., Applied Physics Letters, 2008), whose shifts were 0.25 to 0.6 V in size (Sivasubramani et al., VLSI Symposium 2007).", "limits": "There is no silicon channel, gate metal or fixed charge, and the layer was put at the interface by hand. The potentials have no explicit long-range electrostatics. PET-MAD's energies favour large dipoles more than r²SCAN's do, so it probably exaggerates differences between layers. The slab's free faces can set its gap. The melt's height is fixed by an assumed volume for each oxide, which the added thickness mostly repeats.", "note": "This is one small glass. Its step scatters from glass to glass by 0.6 to 1.2 V, depending on the layer, so only the mean of many is a prediction. A state's shares are as the DFT code divides it among the atoms, and another division would give other shares.", "zero_of_the_shifts": "The blank only adds HfO₂ to HfO₂, which should shift nothing, yet its vacuum step lies 0.26 ± 0.05 V from that of the stack with no layer, for an unknown cause. So the zero of these shifts is unsure by about that much, and those from the blank were mostly more negative than the measured ones.", "threshold_shift_of_all_cells_V": {"mean": -1.08, "standard_error": 0.088, "cells": 127, "mean_from_the_stack_with_no_layer": -0.823}, "r2SCAN": {"vacuum_step_hafnia_less_silica_eV": 0.239, "slab_gap_eV": 3.976, "highest_filled_state_shares": {"Si": 0.03, "O": 0.94, "Hf": 0.0, "Sr": 0.02, "Ba": 0.01}, "lowest_empty_state_shares": {"Si": 0.0, "O": 0.48, "Hf": 0.51, "Sr": 0.0, "Ba": 0.0}, "threshold_shift_V": -0.635, "largest_force_left_eV_per_angstrom": 0.062, "dopants": {"Ba": {"effective_coordination_number": 5.54, "oxygen_bond_angstrom": 2.683, "share_of_its_oxygens_on_Si": 0.79, "share_of_its_oxygens_on_Hf": 0.29}, "Sr": {"effective_coordination_number": 5.42, "oxygen_bond_angstrom": 2.518, "share_of_its_oxygens_on_Si": 0.88, "share_of_its_oxygens_on_Hf": 0.28}}, "Si_O_Si_bridges": 37, "oxygens_on_one_Si": 22, "O_O_bonds": 0}, "structure_from_the_learned_potentials": {"cell_angstrom": [10.5, 10.5, 30.0], "elements": "Si O O Si Si Si Si O O Si Si O Si O O O O O O Si O O Si O O O O Si O Si O Si O O O O O O Si O O O Si O Si O Si Si O Si O Si Si O O Si O O O O O O O Si O Si O O O O O O O O O O Hf O O O O O O Hf Hf O Hf Hf Hf Hf O Hf O O Hf Hf Hf O O O O O O Hf Hf O O O O O O O Hf O O Hf O O O O O Hf O Hf O O O O O O O Hf O Hf O Hf Hf O O O Hf O Hf Hf O Sr O Sr Sr Ba Sr O Sr O O O Ba Sr O O", "tags": "1110011111001010100011011001101010001010101110000111001010011011011101011112112112111111121112112111212211211121221112212111221212211211211122111111111111111111", "positions_angstrom": [[8.869, 0.589, 13.363], [3.282, 5.391, 10.067], [3.458, 0.664, 12.339], [3.596, 3.694, 6.518], [5.059, 10.08, 8.338], [5.322, 4.453, 14.71], [4.628, 3.618, 17.405], [9.922, 10.426, 12.298], [0.443, 5.366, 11.722], [3.82, 9.819, 13.312], [6.963, 6.134, 8.105], [6.933, 4.547, 8.396], [0.359, 10.305, 10.96], [4.485, 0.013, 5.128], [5.858, 4.475, 18.018], [4.47, 0.942, 7.642], [0.166, 10.14, 15.734], [0.477, 1.61, 7.785], [4.698, 9.013, 7.19], [1.615, 8.083, 6.977], [7.535, 1.135, 12.739], [10.423, 6.087, 9.177], [4.222, 6.594, 6.471], [1.314, 1.116, 10.899], [9.057, 4.118, 9.986], [10.227, 4.294, 7.127], [6.672, 10.283, 8.504], [2.527, 1.855, 11.645], [9.395, 7.818, 15.689], [5.058, 1.201, 6.124], [6.236, 5.596, 15.328], [3.952, 9.093, 5.726], [9.962, 10.439, 9.601], [4.401, 7.62, 5.19], [2.312, 8.982, 5.768], [0.42, 6.954, 6.904], [1.271, 2.224, 16.052], [8.428, 6.353, 7.403], [3.039, 3.967, 9.398], [5.656, 6.439, 7.213], [1.092, 8.898, 11.11], [4.059, 3.789, 8.066], [0.763, 0.858, 16.656], [3.337, 2.765, 10.531], [7.685, 3.481, 9.384], [4.502, 2.638, 5.674], [7.608, 0.792, 7.605], [0.862, 3.185, 7.602], [8.03, 2.126, 8.477], [7.24, 7.004, 10.982], [2.874, 9.863, 14.666], [9.86, 5.439, 10.565], [9.959, 5.845, 7.643], [2.048, 3.235, 6.502], [8.821, 6.62, 11.112], [10.395, 0.1, 8.039], [6.802, 7.038, 9.422], [1.39, 3.783, 9.029], [3.802, 5.15, 5.87], [4.434, 9.731, 9.731], [2.115, 2.812, 12.874], [8.996, 0.065, 7.176], [8.318, 4.318, 12.84], [9.199, 9.442, 15.762], [0.916, 9.347, 7.778], [6.919, 4.223, 12.158], [6.77, 3.28, 10.761], [6.988, 8.401, 11.673], [6.688, 1.162, 6.289], [3.862, 8.419, 12.553], [2.917, 7.122, 7.386], [4.467, 7.425, 16.173], [1.672, 6.174, 19.148], [7.814, 2.549, 17.518], [1.348, 8.472, 20.409], [6.759, 0.252, 24.873], [6.14, 6.468, 17.29], [10.007, 4.79, 18.707], [8.689, 6.029, 23.232], [7.05, 8.105, 17.69], [10.351, 0.984, 18.003], [9.953, 3.988, 22.491], [3.803, 4.941, 14.54], [3.391, 9.166, 16.546], [9.96, 6.512, 17.197], [1.948, 7.746, 16.904], [1.567, 4.418, 18.515], [5.6, 5.283, 20.287], [0.015, 2.307, 21.3], [5.286, 5.829, 23.742], [6.825, 8.403, 20.89], [5.675, 2.084, 21.817], [6.541, 0.419, 19.194], [3.599, 9.42, 23.7], [3.105, 7.47, 19.655], [10.325, 5.955, 21.988], [7.625, 7.607, 22.526], [9.024, 2.469, 19.93], [3.301, 4.551, 17.199], [4.805, 0.077, 16.809], [6.671, 4.83, 24.716], [5.287, 10.284, 13.837], [0.391, 7.53, 22.996], [5.519, 9.871, 23.682], [0.739, 9.758, 19.046], [4.828, 6.7, 18.89], [7.433, 2.695, 22.783], [6.279, 6.025, 22.013], [6.453, 3.476, 20.329], [8.202, 5.583, 17.089], [2.011, 2.492, 22.617], [9.964, 8.101, 18.379], [2.763, 0.564, 22.445], [6.084, 7.899, 23.852], [1.36, 3.441, 20.264], [8.033, 8.134, 19.423], [3.743, 7.465, 21.489], [6.404, 0.284, 22.065], [4.645, 4.116, 22.719], [8.289, 10.24, 16.847], [3.532, 6.56, 24.244], [2.838, 4.057, 21.76], [6.404, 5.778, 11.742], [8.358, 0.968, 18.591], [8.568, 9.286, 23.144], [9.912, 0.82, 22.587], [1.978, 0.028, 17.438], [8.924, 2.416, 24.822], [1.612, 6.462, 14.166], [1.86, 5.655, 22.21], [4.479, 1.306, 23.269], [8.086, 4.118, 18.725], [9.258, 7.422, 21.044], [8.201, 0.945, 23.703], [0.902, 5.214, 16.563], [10.232, 9.354, 21.896], [8.325, 4.072, 23.917], [9.261, 9.916, 19.945], [1.068, 0.584, 20.603], [3.582, 9.219, 18.787], [2.482, 7.688, 23.0], [1.478, 9.619, 22.748], [4.65, 0.485, 18.828], [2.578, 6.175, 15.796], [7.375, 6.017, 19.43], [3.084, 7.874, 10.232], [4.174, 2.322, 18.179], [6.08, 0.175, 11.288], [10.466, 7.723, 12.941], [6.306, 7.897, 14.022], [3.238, 1.881, 14.831], [5.174, 3.194, 15.838], [6.816, 1.202, 15.369], [5.754, 3.758, 13.289], [3.706, 4.586, 20.054], [4.012, 1.078, 20.774], [10.334, 3.817, 14.173], [2.761, 5.145, 12.384], [9.344, 1.607, 14.485], [8.47, 9.685, 14.283]]}, "structure_after_r2SCAN": {"cell_angstrom": [10.5, 10.5, 30.0], "elements": "Si O O Si Si Si Si O O Si Si O Si O O O O O O Si O O Si O O O O Si O Si O Si O O O O O O Si O O O Si O Si O Si Si O Si O Si Si O O Si O O O O O O O Si O Si O O O O O O O O O O Hf O O O O O O Hf Hf O Hf Hf Hf Hf O Hf O O Hf Hf Hf O O O O O O Hf Hf O O O O O O O Hf O O Hf O O O O O Hf O Hf O O O O O O O Hf O Hf O Hf Hf O O O Hf O Hf Hf O Sr O Sr Sr Ba Sr O Sr O O O Ba Sr O O", "tags": "1110011111001010100011011001101010001010101110000111001010011011011101011112112112111111121112112111212211211121221112212111221212211211211122111111111111111111", "positions_angstrom": [[8.933, 0.407, 13.371], [3.307, 5.332, 10.077], [3.49, 0.521, 12.295], [3.596, 3.694, 6.518], [5.059, 10.08, 8.338], [5.316, 4.229, 14.647], [4.623, 3.333, 17.318], [10.022, 10.33, 12.295], [0.454, 5.263, 11.699], [3.837, 9.643, 13.248], [6.963, 6.134, 8.105], [6.933, 4.547, 8.396], [0.389, 10.187, 10.916], [4.485, 0.013, 5.128], [5.853, 4.161, 17.951], [4.47, 0.942, 7.642], [0.192, 9.839, 15.705], [0.477, 1.61, 7.785], [4.698, 9.013, 7.19], [1.615, 8.083, 6.977], [7.599, 0.966, 12.756], [10.411, 6.073, 9.179], [4.222, 6.594, 6.471], [1.387, 0.965, 10.805], [9.057, 4.085, 9.96], [10.227, 4.294, 7.127], [6.672, 10.283, 8.504], [2.559, 1.717, 11.6], [9.381, 7.531, 15.628], [5.058, 1.201, 6.124], [6.239, 5.357, 15.271], [3.952, 9.093, 5.726], [9.949, 10.396, 9.593], [4.401, 7.62, 5.19], [2.312, 8.982, 5.768], [0.42, 6.954, 6.904], [1.285, 1.954, 16.047], [8.428, 6.353, 7.403], [3.044, 3.921, 9.398], [5.656, 6.439, 7.213], [1.091, 8.762, 11.029], [4.059, 3.789, 8.066], [0.759, 0.582, 16.621], [3.333, 2.697, 10.511], [7.679, 3.466, 9.369], [4.502, 2.638, 5.674], [7.608, 0.792, 7.605], [0.862, 3.185, 7.602], [8.03, 2.126, 8.477], [7.248, 6.922, 11.0], [2.869, 9.648, 14.583], [9.868, 5.386, 10.556], [9.959, 5.845, 7.643], [2.048, 3.235, 6.502], [8.828, 6.543, 11.136], [10.395, 0.1, 8.039], [6.81, 7.011, 9.439], [1.39, 3.783, 9.029], [3.802, 5.15, 5.87], [4.434, 9.719, 9.725], [2.103, 2.633, 12.842], [8.996, 0.065, 7.176], [8.318, 4.186, 12.822], [9.215, 9.158, 15.713], [0.916, 9.347, 7.778], [6.922, 4.117, 12.129], [6.772, 3.207, 10.725], [6.988, 8.302, 11.713], [6.688, 1.162, 6.289], [3.878, 8.249, 12.484], [2.917, 7.122, 7.386], [4.431, 7.168, 16.116], [1.705, 5.872, 19.002], [7.801, 2.257, 17.441], [1.336, 8.163, 20.312], [6.687, -0.093, 24.787], [6.108, 6.173, 17.245], [10.011, 4.515, 18.655], [8.616, 5.684, 23.147], [6.998, 7.815, 17.621], [10.319, 0.694, 17.944], [9.881, 3.643, 22.405], [3.798, 4.714, 14.498], [3.366, 8.908, 16.47], [9.97, 6.204, 17.158], [1.906, 7.502, 16.839], [1.596, 4.093, 18.445], [5.541, 4.931, 20.212], [-0.027, 1.976, 21.241], [5.214, 5.484, 23.656], [6.76, 8.071, 20.808], [5.607, 1.754, 21.74], [6.506, 0.127, 19.11], [3.527, 9.075, 23.615], [3.089, 7.189, 19.568], [10.246, 5.614, 21.911], [7.553, 7.262, 22.44], [8.988, 2.17, 19.86], [3.314, 4.281, 17.113], [4.771, -0.179, 16.71], [6.599, 4.485, 24.63], [5.298, 10.105, 13.784], [0.319, 7.184, 22.911], [5.447, 9.526, 23.596], [0.684, 9.446, 18.974], [4.783, 6.355, 18.824], [7.36, 2.35, 22.697], [6.225, 5.677, 21.931], [6.392, 3.136, 20.256], [8.203, 5.289, 17.034], [1.938, 2.147, 22.531], [9.926, 7.795, 18.322], [2.691, 0.218, 22.359], [6.012, 7.554, 23.767], [1.294, 3.128, 20.187], [7.98, 7.827, 19.357], [3.689, 7.096, 21.413], [6.332, -0.061, 21.979], [4.572, 3.77, 22.633], [8.284, 9.938, 16.788], [3.46, 6.215, 24.158], [2.768, 3.716, 21.671], [6.42, 5.678, 11.73], [8.33, 0.687, 18.536], [8.495, 8.941, 23.058], [9.839, 0.475, 22.502], [1.964, -0.25, 17.415], [8.851, 2.071, 24.736], [1.626, 6.255, 14.14], [1.787, 5.31, 22.124], [4.407, 0.961, 23.183], [8.091, 3.832, 18.642], [9.2, 7.086, 20.958], [8.129, 0.599, 23.617], [0.905, 4.913, 16.494], [10.16, 9.014, 21.827], [8.253, 3.726, 23.832], [9.211, 9.61, 19.876], [1.029, 0.26, 20.541], [3.628, 8.91, 18.685], [2.41, 7.342, 22.914], [1.405, 9.274, 22.663], [4.621, 0.203, 18.738], [2.572, 5.926, 15.769], [7.318, 5.7, 19.354], [3.137, 7.792, 10.194], [4.131, 2.035, 18.062], [6.116, 0.044, 11.31], [10.542, 7.615, 12.96], [6.346, 7.722, 14.054], [3.229, 1.656, 14.791], [5.181, 2.948, 15.748], [6.829, 0.97, 15.341], [5.748, 3.593, 13.205], [3.64, 4.214, 19.954], [3.952, 0.773, 20.674], [10.339, 3.631, 14.133], [2.757, 4.98, 12.36], [9.385, 1.387, 14.538], [8.552, 9.45, 14.209]]}, "run_times": ["melt and quench of 2 cells with the learned potential PET-MAD, 64 runs (160 atoms): 2,636 to 7,212 s each on 4 vCPUs (AMD EPYC, Intel Xeon).", "r²SCAN relaxation, 127 runs (160 atoms): 93 to 1,221 s each on 16 vCPUs (AMD EPYC, Intel Xeon).", "HSE06 single point, 4 runs (160 atoms): 686 to 1,504 s each on 16 vCPUs (AMD EPYC, Intel Xeon)."]}